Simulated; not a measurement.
{"formula": "Ba8Ru3N8", "space_group": "C2/m", "property": "electric field gradients and quadrupole couplings", "method": {"name": "r²SCAN", "program": "dft", "known_error": "In our tests on 74 crystals, none a known magnet or with a U, 83 quadrupole couplings lay typically 10% from the measured ones, but small ones can be far off, and in four salts with nearly degenerate d orbitals Fe's Mössbauer splittings were mostly 1.6 to 3 times too large."}, "notes": ["The gradients are for atoms at rest. Vzz is the tensor's principal value of largest size. A coupling is the size of eQVzz/h, for the isotope's tabulated quadrupole moment Q (Stone, IAEA, INDC(NDS)-0833, 2021). A site's number counts its element's sites in the structure's order.", "The gradients are those of the magnetic state, whose order, uneven filling of the orbitals or slight distortion can give a site a gradient or an asymmetry that the structure's symmetry forbids. Where it makes a site's atoms differ, the largest is given. An NQR line leaves out the hyperfine field of that order, which would split it.", "The remaining notes are on the crystal's structure and ground state.", "r²SCAN can give a metal moments that are too large, or that the real one lacks, and can choose the wrong order."], "caution": "Some of these results are doubtful; see the notes after them.", "structure": {"cell": {"a": 20, "b": 5.669, "c": 7.953, "beta": 106.33}, "sites": [["Ba", "4i", 0.1026, 0, 0.4521], ["Ba", "4i", 0.1672, 0, 0.9644], ["Ba", "4i", 0.299, 0, 0.7021], ["Ba", "4i", 0.4746, 0, 0.2356], ["Ru", "2a", 0, 0, 0], ["Ru", "4i", 0.3147, 0, 0.2978], ["N", "4i", 0.0227, 0, 0.7953], ["N", "4i", 0.2273, 0, 0.3338], ["N", "4i", 0.3233, 0, 0.0744], ["N", "4i", 0.3961, 0, 0.4861]], "relaxed_in": "r²SCAN", "starting_structure": "a calculated one from the Alexandria database"}, "values": {"sites": {"Ba1": {"Vzz_1e21_V_per_m2": -9.2, "asymmetry": 0.84, "isotope": "137Ba", "quadrupole_coupling_size_MHz": 52.5, "highest_NQR_line_MHz": 29.2}, "Ba2": {"Vzz_1e21_V_per_m2": 14.7, "asymmetry": 0.27, "isotope": "137Ba", "quadrupole_coupling_size_MHz": 84.2, "highest_NQR_line_MHz": 42.6}, "Ba3": {"Vzz_1e21_V_per_m2": 15.6, "asymmetry": 0.55, "isotope": "137Ba", "quadrupole_coupling_size_MHz": 89.1, "highest_NQR_line_MHz": 46.7}, "Ba4": {"Vzz_1e21_V_per_m2": 8.4, "asymmetry": 0.61, "isotope": "137Ba", "quadrupole_coupling_size_MHz": 48.0, "highest_NQR_line_MHz": 25.4}, "Ru1": {"Vzz_1e21_V_per_m2": -18.8, "asymmetry": 0.21, "isotope": "101Ru", "quadrupole_coupling_size_MHz": 209, "highest_NQR_line_MHz": 62.1}, "Ru2": {"Vzz_1e21_V_per_m2": -2.67, "asymmetry": 0.42, "isotope": "101Ru", "quadrupole_coupling_size_MHz": 29.7, "highest_NQR_line_MHz": 8.61}, "N1": {"Vzz_1e21_V_per_m2": -5.73, "asymmetry": 0.02, "Vzz_axis": "towards a neighbouring Ru", "isotope": "14N", "quadrupole_coupling_size_MHz": 2.83, "highest_NQR_line_MHz": 2.14}, "N2": {"Vzz_1e21_V_per_m2": 0.88, "asymmetry": 0.57, "Vzz_axis": "along b", "isotope": "14N", "quadrupole_coupling_size_MHz": 0.434, "highest_NQR_line_MHz": 0.387}, "N3": {"Vzz_1e21_V_per_m2": -0.41, "asymmetry": 0.23, "Vzz_axis": "at 18° to its shortest bond (to Ru)", "isotope": "14N", "quadrupole_coupling_size_MHz": 0.203, "highest_NQR_line_MHz": 0.164}, "N4": {"Vzz_1e21_V_per_m2": -0.04}}}, "ground_state": {"method": "r²SCAN", "program": "dft", "energy_above_hull_meV_per_atom": 30, "magnetic_order": "antiferromagnetic"}, "notes_on_the_results": {"notes": ["By Löwdin's projections, N1's p orbital along the axis of Vzz holds 1.50 electrons, and the two across it 1.27 each on average; N2's p orbital along the axis of Vzz holds 1.34 electrons, and the two across it 1.36 each on average; N3's p orbital along the axis of Vzz holds 1.32 electrons, and the two across it 1.36 each on average. These counts move charge from anions to cations, so they compare only between sites with like neighbours, and to about 0.03 electron. In our tests such counts followed large changes of a gradient, but not always those of about 10%.", "At Ba1, Ba2, Ba3, Ba4, Ru1 and Ru2, a coarser mesh of k-points may change the gradient by up to a quarter, or by 0.04 × 10²¹ V/m² where it is small.", "At N4 the asymmetry comes out as 0.96, with Vzz at 41° to its shortest bond (to Ru), and 14N's coupling and highest NQR line as 0.017 and 0.017 MHz. Only Vzz is given as a value, and it shows only that the gradient is near zero, since in a metal so small a one may be mostly the k-mesh's noise.", "Where the asymmetry is near 1, Vzz's sign and axis say little.", "The remaining notes are on the crystal's structure and ground state.", "The ground state leaves out spin–orbit coupling, which is strong on Ru, and can change or remove the moments, and with them the order and any gap."]}, "run_times": {"this_property": ["r²SCAN single point with electric field gradients, 2 runs (38 atoms, spin-polarised): 3.5 min (72 k-points) and 9.9 min (140 k-points) on 16 vCPUs (AMD EPYC).", "r²SCAN single point (38 atoms, 112 k-points, spin-polarised): 7.1 min on 16 vCPUs (AMD EPYC).", "Together these used 5.5 vCPU-hours."]}}